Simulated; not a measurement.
{"formula": "SmCo2In", "space_group": "Pmma", "property": "pair of antisites", "of": {"defect": "Co and In on each other's sites", "charge": 0}, "method": {"name": "r²SCAN supercell, relaxed in a fixed cell", "program": "our DFT code", "known_error": "It wasn't checked against measurement; in our tests larger cells changed it by up to 0.52 eV, and may change it by more where the two atoms aren't neighbours or leave their sites."}, "notes": ["Two nearby atoms of unlike elements, from among Co, In and Sm, were exchanged in an antiferromagnetic supercell of 64 atoms that repeats every 9.5 Å, and all atoms were relaxed in the fixed cell.", "An element's sites are numbered in the order in which the structure lists them.", "The remaining notes are on the crystal's structure and ground state.", "Sm is calculated as trivalent, with its 4f electrons held in the core, so their moment and levels are left out. Its PAW file is pslibrary's, regenerated with an added f projector that was set by agreement with VASP.", "r²SCAN puts the magnetic metals Cr, Fe and Co too low in energy beside many of their compounds, so one that has been made can seem unstable, most of all where that element is among its competing phases.", "r²SCAN can give a metal moments that are too large, or that the real one lacks, and can choose the wrong order."], "caution": "The crystal's structure or ground state is in some doubt; see the notes after the results.", "values": {"energy_to_exchange_two_nearby_atoms_eV": 1.18}, "structure": {"cell": {"a": 5.05, "b": 4.01, "c": 7.398}, "sites": [["Sm", "2e", 0.25, 0, 0.2942], ["Co", "2b", 0, 0.5, 0], ["Co", "2e", 0.25, 0, 0.9221], ["In", "2f", 0.25, 0.5, 0.656]], "relaxed_in": "r²SCAN", "starting_structure": "a calculated one from the Materials Project"}, "ground_state": {"method": "r²SCAN", "program": "our DFT code", "energy_above_hull_meV_per_atom": 43, "magnetic_order_without_4f_moments": "antiferromagnetic", "kind_of_order_is_decided_in_this_method": false}, "notes_on_the_results": {"notes": ["The cheapest pair is Co1–In (2.84 Å), whose exchange takes 1.18 eV.", "The mean distance to the atoms that were nearest to each site goes from 2.47 to 2.61 Å with In on Co1's site (6 Co) and from 2.83 to 2.79 Å with Co on In's site (1 In and 3 Co).", "The exchanged atoms' moments: Co −1.9 μB, against −1.9 on its own site. Each is counted in a sphere whose size follows the atom's shortest bond, so part of a change can come from that. It has a net moment of 1.46 μB.", "The swap is set against the supercell relaxed without it, which lies 0.04 eV under the undistorted crystal. A learned potential (PET-OMat) gave DFT its first guesses, and found no other low minimum by pushing the atoms around this pair, leaving aside any in which it goes back. Also relaxed: Co2–In (2.81 Å), 0.33 eV higher; In–Sm (3.25 Å), 0.90 eV higher; In–Sm (3.34 Å), 1.02 eV higher. That comparison is only on the relaxation's coarser k-points. Further pairs were relaxed only with that potential, which puts Co2–Sm (2.75 Å), Co1–Sm (3.22 Å) and Co2–Sm (2.99 Å) higher, though it can misrank them.", "The remaining notes are on the crystal's structure and ground state.", "The magnetic order is undecided, since the lowest states are too close to rank with confidence."]}, "run_times": {"this_property": ["The learned potential PET-OMat, relaxations of a supercell with an antisite pair (64 atoms, 7 defect positions): 35 s on 16 vCPUs (AMD EPYC).", "Our DFT code, r²SCAN relaxation in a fixed cell, 5 runs (64 atoms, 18 k-points, spin-polarised): from 3.1 min (5 steps) to 8.5 min (10 steps) on 16 vCPUs, summing to 24 min.", "Our DFT code, r²SCAN single point, 5 runs (spin-polarised): from 29 s (16 atoms, 480 k-points) to 19 min (64 atoms, 120 k-points) on 16 vCPUs, summing to 31 min.", "Our DFT code, r²SCAN single point (16 atoms, 72 k-points, spin-polarised): 32 s on 4 vCPUs (AMD EPYC).", "Together these used 15 vCPU-hours.", "Its runs, timed or not, include those on the perfect crystal."]}}